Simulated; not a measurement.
{"formula": "Cs2MoBrCl5", "space_group": "I4mm", "property": "relaxed structure and formation energy", "method": {"name": "r²SCAN+U+rVV10 (U = 2.7 eV on Mo)", "program": "dft", "known_error": "On oxides and halides with a U in our tests, it missed measured formation enthalpies by 0.03 eV per atom and volumes by 2% on average. Its competing phases and elements may have used any of our builds. Put on one zero, their energies agreed within 0.13 meV per atom in nine of ten, but about one magnetic run in fifty ended in another state."}, "notes": ["A learned potential took the relaxation's first steps, and DFT finished it. No distortion of lower symmetry was looked for, except any that an order of spins or orbitals brings, so the crystal may be unstable against one.", "The hull is built from a list of measured and predicted phases of these elements, in the same method. Most of those were relaxed by a learned potential and then loosely by DFT, which in a few left the potential's cell as it was.", "The energies of the metals with a U, and of O₂, F₂ and Cl₂, each have a shift that is fitted to measured formation enthalpies.", "A label such as Cl1 counts that element's sites, in the structure's order.", "The formation energy is relative to bcc Cs, Mo's fitted energy, solid Br₂ and Cl₂'s fitted energy.", "Our list of phases has no other structure of this formula, so none was compared.", "Its gap is called direct or indirect in the zone of the magnetic cell, which is twice as large as the crystal's primitive cell and folds its bands.", "r²SCAN+U+rVV10 can choose the wrong magnetic order, or give one to a crystal that really has none."], "caution": "Some of these results are doubtful; see the notes after them.", "structure": {"cell": {"a": 7.219, "c": 10.492}, "sites": [["Cs", "4b", 0, 0.5, 0], ["Mo", "2a", 0, 0, 0.2505], ["Br", "2a", 0, 0, 0.0036], ["Cl", "2a", 0, 0, 0.4831], ["Cl", "8c", 0.2338, 0.2338, 0.2499]], "relaxed_in": "r²SCAN+U+rVV10 (U = 2.7 eV on Mo)", "before_relaxation": {"source": "a calculated one from the Alexandria database", "space_group": "I4mm", "cell": {"a": 7.596, "c": 10.562}, "sites": [["Cs", "4b", 0, 0.5, 0], ["Mo", "2a", 0, 0, 0.2503], ["Br", "2a", 0, 0, 0.0069], ["Cl", "2a", 0, 0, 0.4779], ["Cl", "8c", 0.2239, 0.2239, 0.2497]]}}, "values": {"formation_energy_eV_per_atom": -1.692, "energy_above_hull_meV_per_atom": 1, "band_gap_eV": 1.2, "gap_is_direct": true, "least_direct_gap_eV": 1.2, "density_g_per_cm3": 3.76, "volume_Å3_per_atom": 30.38, "magnetic_order": "antiferromagnetic", "kind_of_order_is_decided_in_this_method": true, "net_moment_μB_per_formula_unit": 0.0, "dimensions_of_bonding": 3, "is_polar": true, "nearest_neighbours_Å": {"Mo–Cl": 2.39, "Mo–Br": 2.59, "Cs–Br": 3.61}, "neighbours": {"Cs": "2 Br at 3.61 Å and 10 Cl (2 at 3.61 and 8 at 3.66 Å) [CsBr₂Cl₁₀ cuboctahedron]", "Mo": "5 Cl (4 at 2.39 and 1 at 2.44 Å) and 1 Br at 2.59 Å [MoCl₅Br octahedron]", "Br": "1 Mo at 2.59 Å and 4 Cs at 3.61 Å", "Cl1": "1 Mo at 2.44 Å and 4 Cs at 3.61 Å", "Cl2": "1 Mo at 2.39 Å and 4 Cs at 3.66 Å"}, "lowest_mixture_of_other_formulas": [{"formula": "Cs2MoCl6", "space_group": "Fm-3m", "share_of_atoms": 0.833, "formation_energy_eV_per_atom": -1.755, "structure_is_from": "the Materials Project"}, {"formula": "Cs3Mo2Br9", "space_group": "P6_3/mmc", "share_of_atoms": 0.13, "formation_energy_eV_per_atom": -1.465, "structure_is_from": "the Materials Project"}, {"formula": "CsBr3", "space_group": "Pnma", "share_of_atoms": 0.037, "formation_energy_eV_per_atom": -1.102, "structure_is_from": "the Materials Project"}], "energy_above_that_mixture_meV_per_atom": 1}, "notes_on_the_results": {"notes": ["Occupations of the d shells' natural orbitals, out of 1 for each spin, with U = 2.7 eV on Mo: Mo, majority 0.99 × 2, 0.46, 0.42, 0.28 and minority 0.39, 0.38, 0.19, 0.15 × 2.", "The electrons with a U may settle in several states, and this is the lowest that a search found in this cell.", "The gap in r²SCAN+U+rVV10 may be too narrow, but a U on Mo or W can also open a gap in a crystal that is really a metal."]}, "run_times": {"relaxation_and_ground_state": ["The learned potential PET-MAD, first guess at the structure, which DFT may not use (9 atoms): 15 s on 4 vCPUs (AMD EPYC).", "r²SCAN+U+rVV10 single point, 10 runs: from 6 s (9 atoms, 24 k-points, light settings) to 39 s (18 atoms, 15 k-points, spin-polarised, light settings) on 4 vCPUs (Intel Xeon), summing to 4.3 min.", "r²SCAN+U+rVV10 single point (18 atoms, 16 k-points, spin-polarised, light settings): 16 s on 16 vCPUs (Intel Xeon).", "r²SCAN+U+rVV10 search for the lowest filling of the orbitals, 2 runs (spin-polarised, light settings): 2.6 min (9 atoms, 2×2×2 k-mesh) and 3.7 min (18 atoms, 4 k-points) on 4 vCPUs.", "r²SCAN+U+rVV10 relaxation, 5 runs (spin-polarised): from 19 s (9 atoms, 45 k-points, 7 steps) to 37 s (18 atoms, 72 k-points, 2 steps) on 16 vCPUs, summing to 2.4 min.", "r²SCAN+U+rVV10 single point with band energies, 2 runs (18 atoms, 72 k-points, spin-polarised): 29 s (bands at 17 k-points) and 34 s (bands at 54 k-points) on 16 vCPUs (AMD EPYC).", "Together these used 1.7 vCPU-hours."]}}